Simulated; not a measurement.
{"formula": "KLi6SbO6", "space_group": "R-3m", "property": "relaxed structure and formation energy", "method": {"name": "r²SCAN", "program": "dft", "known_error": "On oxides and halides in our tests, it missed measured formation enthalpies by 0.07 eV per atom and volumes by 1% on average. Its competing phases and elements may have used any of our builds. Put on one zero, their energies agreed within 0.13 meV per atom in nine of ten, but about one magnetic run in fifty ended in another state."}, "notes": ["A learned potential took the relaxation's first steps, and DFT finished it. No distortion of lower symmetry was looked for, except any that an order of spins or orbitals brings, so the crystal may be unstable against one.", "The values with spin–orbit coupling rest on a further run, with no atom moved. All the others leave it out.", "The hull is built from a list of measured and predicted phases of these elements, in the same method. Most of those were relaxed by a learned potential and then loosely by DFT, which in a few left the potential's cell as it was.", "The formation energy is relative to bcc K, bcc Li, rhombohedral Sb and O₂ molecules.", "Our list of phases has no other structure of this formula, so none was compared.", "The gap in r²SCAN is typically 20 to 30% too narrow, by our tests."], "structure": {"cell": {"a": 8.23, "c": 7.139}, "sites": [["K", "3a", 0, 0, 0], ["Li", "18g", 0.3435, 0, 0.5], ["Sb", "3b", 0, 0, 0.5], ["O", "18h", 0.1182, 0.8818, 0.655]], "relaxed_in": "r²SCAN", "before_relaxation": {"source": "a calculated one, made by putting other elements into a structure from the Materials Project or the Crystallography Open Database and relaxing it with the learned potential PET-OMat", "space_group": "R-3m", "cell": {"a": 8.345, "c": 7.214}, "sites": [["K", "3a", 0, 0, 0], ["Li", "18g", 0.3427, 0, 0.5], ["Sb", "3b", 0, 0, 0.5], ["O", "18h", 0.1186, 0.8814, 0.6548]]}}, "values": {"formation_energy_eV_per_atom": -2.02, "energy_above_hull_meV_per_atom": 0, "cohesive_energy_eV_per_atom": 4.16, "band_gap_eV": 4.15, "gap_is_direct": true, "least_direct_gap_eV": 4.15, "density_g_per_cm3": 3.55, "volume_Å3_per_atom": 9.97, "magnetic_order": "none", "formation_energy_with_spin_orbit_eV_per_atom": -2.017, "band_gap_with_spin_orbit_eV": 4.15, "least_direct_gap_with_spin_orbit_eV": 4.15, "dimensions_of_bonding": 3, "is_polar": false, "nearest_neighbours_Å": {"Li–O": 1.94, "Sb–O": 2.02, "K–Li": 2.95}, "neighbours": {"K": "12 Li at 2.95 Å and 12 O (6 at 2.98 and 6 at 3.07 Å)", "Li": "4 O (2 at 1.94 and 2 at 1.95 Å), 5 Li (2 at 2.38, 1 at 2.58 and 2 at 2.83 Å), 1 Sb at 2.83 Å and 2 K at 2.95 Å", "Sb": "6 O at 2.02 Å [SbO₆ octahedron]", "O": "4 Li (2 at 1.94 and 2 at 1.95 Å), 1 Sb at 2.02 Å and 2 K at 2.98 and 3.07 Å"}, "shortest_distances_of_other_pairs_Å": {"K–Sb": 3.57}, "lowest_mixture_of_other_formulas": [{"formula": "Li5SbO5", "space_group": "C2/m", "share_of_atoms": 0.524, "formation_energy_eV_per_atom": -2.038, "structure_is_from": "the Materials Project"}, {"formula": "Li2O", "space_group": "Fm-3m", "share_of_atoms": 0.286, "formation_energy_eV_per_atom": -1.982, "structure_is_from": "the Materials Project"}, {"formula": "K3SbO4", "space_group": "P-1", "share_of_atoms": 0.191, "formation_energy_eV_per_atom": -1.741, "structure_is_by_analogy": true}], "energy_above_that_mixture_meV_per_atom": -55}, "notes_on_the_results": {"notes": ["Through its 4 O, Li shares edges with 3 Li and 1 Sb, and corners with 6 Li (Li–O–Li 93 to 136°) and 2 Sb. Through its 6 O, Sb shares edges with 6 Li, and corners with 12 Li. That count leaves out K.", "The relaxed crystal is itself among the listed phases, one from OQMD.", "No moments survive from a start with parallel spins.", "The band gap is direct, at Γ."]}, "run_times": {"relaxation_and_ground_state": ["The learned potential PET-MAD, first guess at the structure, which DFT may not use (14 atoms): 10 s on 4 vCPUs (AMD EPYC).", "r²SCAN single point, 3 runs (14 atoms): from 5 s (54 k-points) to 17 s (7×7×7 k-mesh) on 4 vCPUs, summing to 29 s.", "r²SCAN relaxation (14 atoms, 80 k-points, 6 steps): 12 s on 4 vCPUs (AMD EPYC).", "r²SCAN single point with band energies, 2 runs (14 atoms, 80 k-points): 7 s (bands at 3 k-points) and 17 s (bands at 64 k-points) on 4 vCPUs.", "r²SCAN+SOC single point with band energies (14 atoms, 54 k-points, bands at 8 k-points): 11 s on 4 vCPUs (AMD EPYC).", "Together these used 5.7 vCPU-minutes."]}}